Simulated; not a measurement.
{"formula": "YScO3", "space_group": "P6_3cm", "property": "point defect", "of": {"defect": "Mg on Sc's site"}, "method": {"name": "HSE06 supercell at one k-point, with the atoms held where r²SCAN left them after a search in PBEsol, and corrected for its size", "program": "VASP 6.6.1, with our DFT code for the band gap and the permittivities, and pydefect 0.10.1 for the correction", "known_error": "Only two deep acceptors' levels were checked, which were 0.06 and 0.13 eV deeper than measured; it binds localised holes less deeply than our study in r²SCAN, by up to 2 eV in the widest gaps."}, "notes": ["Charges from +1 to −1 were calculated, in a supercell of 90 atoms whose images lie 10.7 Å apart. There, at one mean-value k-point, away from Γ, VASP relaxed ten defect structures with PBEsol, and then, with r²SCAN, the best at each charge that the defect held. A relaxation stops, often at its first step in the second functional, once it is predicted to gain under 4 meV more in the first or 8 meV in the second, and that gain is counted. One that runs out of steps may have up to 50 meV left. The size correction (after Kumagai and Oba) uses a static permittivity of 13.2 to 19.0 by axis.", "This Mg has no valence electron left to give once the defect's charge is −1, so at +1 the further holes are on the host's atoms. Only the nearest neighbours are listed, so longer bonds may be left out.", "The remaining notes are on the crystal's structure and ground state.", "The gap in r²SCAN is typically 20 to 30% too narrow, by our tests."], "caution": "Some of these results are doubtful; see the notes after them.", "structure": {"cell": {"a": 6.168, "c": 12.178}, "sites": [["Y", "2a", 0, 0, 0], ["Y", "4b", "1/3", "2/3", 0.0382], ["Sc", "6c", 0.3337, 0, 0.2726], ["O", "2a", 0, 0, 0.2979], ["O", "4b", "1/3", "2/3", 0.2532], ["O", "6c", 0.3081, 0, 0.105], ["O", "6c", 0.3588, 0, 0.4392]], "relaxed_in": "r²SCAN", "starting_structure": "a calculated one from the Materials Project"}, "values": {"host_band_gap_eV": 4.88, "stable_charges": [1, -1], "transition_levels": [{"charges": "+1/-1", "above_valence_band_eV": 0.81, "below_conduction_band_eV": 4.06}]}, "ground_state": {"method": "r²SCAN", "program": "our DFT code", "energy_above_hull_meV_per_atom": 24, "magnetic_order": "none"}, "notes_on_the_results": {"notes": ["VASP then ran HSE06 on three of the defect's structures and on the perfect cell, with the atoms held. Those are the states that were stable in r²SCAN or might become so, and the hybrid hasn't tested any other charge. The valence-band top is the perfect cell's highest level, moved by r²SCAN's step from its k-point to the true top, and the gap of 4.9 eV is HSE06's by our DFT code.", "As the Fermi level rises through the gap, the defect's charge goes from +1 to −1. (+1/−1) lies 0.81 eV above the valence-band top and 4.06 eV below the conduction-band bottom. It takes more than one electron at once (negative U), and there the charge 0 lies 0.21 eV higher.", "Counting from the valence-band top, the study from r²SCAN's energies, in the same gap, has (+1/0) unsettled at 0.37 eV; (0/−1) at 1.00 eV. That study's energy at a charge of 0 isn't plain r²SCAN's, whose self-interaction tends to spread a carrier. The trapped hole's energy is taken from its orbital, as calculated in the same structure without that carrier.", "At a charge of −1, it has 5 O at 2.02 to 2.11 Å, where Sc had 5 O at 2.03 to 2.08 Å. At a charge of +1, it has 5 O at 1.90 to 2.12 Å, where Sc had 5 O at 2.03 to 2.08 Å, and lies 0.3 Å off the site, and one O atom has moved 1.1 Å off its site, and two O have formed a bond of 1.53 Å.", "At a charge of +1, HSE06 leaves a force of 0.9 eV/Å, net of any in the perfect cell, on an atom, so that state might gain up to some tenths of an eV by relaxing. With self-interaction taken out, the study in r²SCAN traps a hole 1.00 eV from the valence-band top, at a charge of 0. Methods can differ by half an eV or more on such a carrier, even on one structure.", "HSE06 often makes so wide a gap too narrow, by a few tenths of an eV or, in the widest, by over 2 eV, so levels may lie further from one edge or both than is given, and one just inside the true gap may be missed.", "The remaining notes are on the crystal's structure and ground state.", "Another structure of this formula, one from the Materials Project in space group Pnma, lies 9 meV per atom below the crystal."]}, "run_times": {"this_property": ["Our DFT code, r²SCAN single point (30 atoms, 32 k-points): 16 s on 4 vCPUs (AMD EPYC).", "Our DFT code, HSE06 single point with band energies (30 atoms, 18 k-points, bands at 1 k-point): 80 s on 16 vCPUs (AMD EPYC).", "Our DFT code, r²SCAN single point with band energies (30 atoms, 75 k-points, bands at 4 k-points): 20 s on 4 vCPUs (AMD EPYC).", "Our DFT code, r²SCAN DFPT Γ-point phonons, permittivity and Born charges with their ground state (30 atoms, 32 k-points, further k-points of its own for the field's response): 98 s on 16 vCPUs (AMD EPYC).", "pydefect, finite-size charge corrections, 18 runs: 2 to 3 s each on 4 vCPUs, summing to 47 s.", "Its runs, timed or not, include those on the perfect crystal, and the semilocal search for the defect's structures."]}}